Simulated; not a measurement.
{"formula": "BaYF5", "space_group": "P-1", "property": "Bader charges", "method": {"name": "r²SCAN, with Bader's analysis of the density", "program": "our DFT code", "known_error": "In our tests on over 100 crystals, our DFT code's and VASP's mean charges of an element differed by 0.01 e in the median, and by about 0.3 e at most, in perchlorates, where our DFT code's match a calculation with all the electrons."}, "notes": ["A Bader charge is not an oxidation state: in a salt it's usually smaller, and in an alloy it also counts how the atoms share the space.", "Our own script averages the atoms' charges, and gives any maximum of the density on a bond between two like atoms of a non-metal or metalloid to those atoms.", "The remaining notes are on the crystal's structure and ground state.", "The gap of a halide in r²SCAN is typically 25 to 35% too narrow, by our tests."], "caution": "The crystal's structure or ground state is in some doubt; see the notes after the results.", "values": {"mean_charges_e": {"Ba": 1.73, "Y": 2.41, "F": -0.83}, "mean_basin_volumes_Å3": {"Ba": 22.8, "Y": 11.8, "F": 13.7}}, "structure": {"cell": {"a": 7.5, "b": 8.453, "c": 10.826, "alpha": 77.43, "beta": 74.61, "gamma": 71.05}, "sites": [["Ba", "2i", 0.2068, 0.0188, 0.2717], ["Ba", "2i", 0.2667, 0.6606, 0.571], ["Ba", "2i", 0.2853, 0.2831, 0.9065], ["Y", "2i", 0.2179, 0.5134, 0.2427], ["Y", "2i", 0.2363, 0.8352, 0.9239], ["Y", "2i", 0.27, 0.1757, 0.569], ["F", "2i", 0.096, 0.7286, 0.3655], ["F", "2i", 0.1088, 0.0514, 0.0437], ["F", "2i", 0.1031, 0.6394, 0.057], ["F", "2i", 0.1187, 0.411, 0.6933], ["F", "2i", 0.1196, 0.2977, 0.396], ["F", "2i", 0.1289, 0.7617, 0.784], ["F", "2i", 0.1574, 0.9829, 0.5374], ["F", "2i", 0.2057, 0.3225, 0.1436], ["F", "2i", 0.182, 0.0743, 0.7773], ["F", "2i", 0.3434, 0.7361, 0.1267], ["F", "2i", 0.3629, 0.425, 0.4218], ["F", "2i", 0.4913, 0.0843, 0.3906], ["F", "2i", 0.4693, 0.6018, 0.8493], ["F", "2i", 0.4766, 0.945, 0.8983], ["F", "2i", 0.4905, 0.2412, 0.6449]], "relaxed_in": "r²SCAN", "starting_structure": "a calculated one from the Alexandria database"}, "ground_state": {"method": "r²SCAN", "program": "our DFT code", "energy_above_hull_meV_per_atom": 38, "magnetic_order": "none"}, "notes_on_the_results": {"notes": ["The remaining notes are on the crystal's structure and ground state.", "The crystal's relaxation moved far from the starting structure.", "Another structure of this formula, one from the Materials Project in space group C2/c, lies 30 meV per atom below the crystal."]}, "run_times": {"this_property": ["Our DFT code, r²SCAN single point with Bader charges (42 atoms, 60 k-points): 39 s on 16 vCPUs (Intel Xeon)."]}}